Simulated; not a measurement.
{"molecule": "NHiPr", "what": "The cross section and rate for the ionisation of isopropylaminyl radical by electrons, with its polarisability, in the gas", "formula": "C3H8N", "smiles": "CC(C)[NH]", "about": "Each species is calculated as one molecule in vacuum, in its lowest form found. Molecules are chosen to fill series, and some have never been made.", "method": {"structure": "The lowest form found of the neutral, a doublet, from starts that the learned potential OrbMol-v2 proposed. It was relaxed in ωB97X-D3(BJ), in PySCF.", "cross_section": "The binary-encounter-Bethe (BEB) model of Kim and Rudd (Phys. Rev. A 50, 3954), a formula with no fitted constant, on the binding and kinetic energies of Hartree–Fock orbitals from PySCF 2.15.1. Those are in def2-TZVP. The level with the largest share (76%) of the orbital that ωB97X-D3(BJ)'s ion lacks is moved to ωB97M-V's vertical ionisation energy, as is any that lies above that, and the others keep Hartree–Fock's energies, which are often too deep. The rates depend strongly on those levels, so they're rougher than the peak. It's the total over all the ions that a collision gives, but leaves out excitation followed by autoionisation. Orbitals of like energies are listed together.", "on_G₀W₀'s_levels": "The same sum, on ωB97X-D3(BJ)'s orbitals in that basis, with their binding energies from PySCF's G₀W₀ (density-fitted, by analytic continuation), and with no level moved. Each estimates a band of the photoelectron spectrum, without spin–orbit coupling, though beyond about 20 eV a real band often breaks up into satellites. Levels that DFT puts deeper than 40 eV only keep DFT's energies, and are marked so. A level's make-up is Löwdin's, in the free atoms' orbitals. Each spin has levels of its own, which only roughly stand for the ion's multiplets.", "dipole_and_polarisability": "ωB97M-V without its VV10 term, in PySCF, with all electrons in x2c-TZVPPall and diffuse functions. The polarisability is the electronic part alone, from the dipole in small static fields."}, "checks_against_measurements": ["On 13 measured peak cross sections of main-group molecules (etchants, CO2 and halides of Si, Ga, Ge and Sn), BEB on Hartree–Fock's levels is off by a mean of 1.54 Å² (20.6%), and it misses the limits that were set beforehand (20% in values, 50% in their differences, and 85% of those with the right sign). Its mean signed error is -9.8%, and its largest is 3.71 Å². Its differences between related molecules are 38% off, and 10 of the 11 that are clearly not zero have the right sign. On those 13, BEB on G₀W₀'s levels is off by 22.7%, and misses the limits too. On 7 more (alcohols, oxides of nitrogen and C2H2), which are too few to judge, the two are off by 12.5% and 20.6%, or 16.1% and 19.5% with a rough value for SiMe4.", "The rates, and the cross sections away from the peak, aren't checked.", "On 240 measured photoelectron bands up to 20 eV, of 50 small closed-shell molecules with no metal (matched in order), G₀W₀ is off by a mean of 0.24 eV (1.6%) and at most 1.0 eV, which passes the limit of 3% that was set beforehand. On 58 measured first bands of closed shells, many with heavy atoms, G₀W₀ is off by a mean of 0.15 eV (1.3%) and at most 0.5 eV, which passes the limit of 3% that was set beforehand. Radicals' aren't checked.", "On 16 measured polarisabilities (of hydrides, halides, three metallocenes and OsO4), ωB97M-V is off by a mean of 0.31 Å³ (3.6%), which passes the limit of 6% that was set beforehand, as do its trends. It had no case like this one, so this counts as unchecked."], "doubts": ["Some of these results are doubtful; see the notes after them."], "vertical_ionisation_energy_eV": {"ωB97M-V": 9.91, "PBE0-D3(BJ)": 9.87, "r²SCAN-D4": 9.79, "B2GP-PLYP-D3(BJ)": 10.04, "CCSD(T)": 10.07}, "Hartree–Fock_orbitals_[binding_eV,kinetic_eV,electrons]": [[11.2, 43.5, 1], [11.8, 42.8, 1, "moved to the ionisation energy"], [12.0, 42.7, 1], [13.2, 31.2, 1], [13.5, 35.4, 2], [14.1, 33.0, 2], [14.3, 32.9, 1], [14.8, 27.6, 2], [15.7, 29.5, 1], [16.3, 28.6, 2], [16.8, 31.7, 1], [17.7, 28.2, 1], [18.1, 29.8, 1], [21.1, 36.8, 2], [25.5, 35.1, 2], [26.5, 41.6, 1], [27.6, 40.1, 1], [31.0, 41.6, 1], [32.9, 48.5, 1], [305.6, 435.9, 6], [423.4, 602.1, 2]], "BEB_cross_section_Å²": {"10 eV": 0.00471, "12 eV": 0.153, "15 eV": 0.788, "20 eV": 2.85, "30 eV": 6.17, "50 eV": 9.14, "70 eV": 9.88, "100 eV": 9.74, "200 eV": 7.83, "500 eV": 4.63, "1000 eV": 2.81}, "its_peak": {"eV": 78, "Å²": 9.92}, "BEB_rate_coefficient_for_Maxwellian_electrons_m³_per_s": {"kT = 2 eV": {"value": 1.3e-16, "with_the_methods'_highest_and_lowest_ionisation_energies": [1.2e-16, 1.3e-16]}, "kT = 3 eV": {"value": 1.3e-15, "with_the_methods'_highest_and_lowest_ionisation_energies": [1.3e-15, 1.3e-15]}, "kT = 5 eV": {"value": 1e-14, "with_the_methods'_highest_and_lowest_ionisation_energies": [9.9e-15, 1e-14]}, "kT = 10 eV": {"value": 6e-14, "with_the_methods'_highest_and_lowest_ionisation_energies": [6e-14, 6e-14]}}, "on_G₀W₀'s_levels": {"G₀W₀_levels_[binding_eV,kinetic_eV,electrons,make-up]": [[10.4, 46.0, 2, "68% N 2p"], [11.0, 45.4, 1, "59% N 2p"], [12.7, 34.1, 3, "62% C 2p, 28% H 1s"], [13.3, 33.4, 2, "48% C 2p, 32% H 1s"], [13.5, 33.0, 1, "46% C 2p, 37% H 1s"], [14.1, 28.1, 2, "59% C 2p, 37% H 1s"], [14.9, 30.1, 2, "61% C 2p, 24% H 1s"], [15.6, 29.4, 2, "61% C 2p, 24% H 1s"], [16.8, 29.2, 2, "48% C 2p, 24% H 1s"], [19.2, 37.5, 2, "32% H 1s, 26% C 2s"], [22.7, 35.9, 2, "48% C 2s, 33% H 1s"], [23.7, 42.3, 1, "32% C 2s, 25% H 1s"], [24.2, 41.8, 1, "39% C 2s, 25% H 1s"], [27.3, 43.5, 1, "38% C 2s, 30% N 2s"], [28.1, 47.1, 1, "41% N 2s, 28% C 2s"], [279.7, 435.5, 6, "99% C 1s", "DFT's"], [392.2, 601.4, 2, "100% N 1s", "DFT's"]], "BEB_cross_section_Å²": {"12 eV": 0.199, "15 eV": 1.08, "20 eV": 3.48, "30 eV": 7.14, "50 eV": 10.2, "70 eV": 10.9, "100 eV": 10.7, "200 eV": 8.53, "500 eV": 5.01, "1000 eV": 3.03}, "its_peak": {"eV": 76, "Å²": 11.0}, "BEB_rate_coefficient_for_Maxwellian_electrons_m³_per_s": {"kT = 2 eV": 1.6e-16, "kT = 3 eV": 1.6e-15, "kT = 5 eV": 1.2e-14, "kT = 10 eV": 7e-14}, "agreement": "Its first level, at 10.38 eV, is 5% above ωB97M-V's vertical ionisation energy. Its peak is 10% above that on Hartree–Fock's levels, and its rate at kT = 3 eV is 25% above theirs."}, "in_ωB97M-V": {"dipole_moment_D": 1.97, "mean_polarisability_Å³": 7.22}, "atoms_in_ωB97X-D3(BJ)_Å": "C 0.000 0.000 0.000; C 0.855 1.009 -0.757; C 2.352 0.815 -0.475; N 0.440 2.354 -0.432; H 0.155 0.112 1.077; H 0.258 -1.024 -0.283; H -1.059 0.165 -0.208; H 0.702 0.868 -1.842; H 2.561 0.990 0.584; H 2.654 -0.206 -0.719; H 2.961 1.504 -1.066; H 1.053 2.985 -0.959", "notes_on_the_results": {"doubts": ["In ωB97M-V, NHiPr⁺ at the neutral's structure is a mixture of spins (⟨S²⟩ is 0.23, against 0.00 for a pure singlet), and no energy is corrected for that."]}, "run_times": ["ωB97X-D3(BJ) relaxations of a neutral species, with its vibrations, and its single points in four functionals and with spin–orbit coupling, and its ions at that structure, its Hartree–Fock orbitals and its dipole in small fields, in PySCF (12 atoms): 865 s on 4 vCPUs (AMD EPYC).", "ωB97X-D3(BJ) single points of a neutral and its cation, with the neutral's Hartree–Fock orbitals and G0W0 levels, in PySCF (12 atoms): 55 s on 4 vCPUs (AMD EPYC)."]}